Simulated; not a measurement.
{"formula": "CaLa4Zn", "space_group": "P4/mmm", "property": "electric field gradients and quadrupole couplings", "method": {"name": "r²SCAN", "program": "dft", "known_error": "These runs use the DFT code's usual PAW data, as the ground state did."}, "notes": ["The gradients are for atoms at rest. Vzz is the tensor's principal value of largest size. A coupling is the size of eQVzz/h, for the isotope's tabulated quadrupole moment Q (Stone, IAEA, INDC(NDS)-0833, 2021). A site's number counts its element's sites in the structure's order.", "The gradients are those of the magnetic state, whose order, uneven filling of the orbitals or slight distortion can give a site a gradient or an asymmetry that the structure's symmetry forbids. Where it makes a site's atoms differ, the largest is given. An NQR line leaves out the hyperfine field of that order, which would split it.", "The remaining notes are on the crystal's structure and ground state.", "r²SCAN can give a metal moments that are too large, or that the real one lacks, and can choose the wrong order."], "caution": "Some of these results are doubtful; see the notes after them.", "values": {"sites": {"Ca": {"Vzz_1e21_V_per_m2": -0.74, "asymmetry": 0.73, "isotope": "43Ca", "quadrupole_coupling_size_MHz": 0.726, "highest_NQR_line_MHz": 0.147}, "La1": {"Vzz_1e21_V_per_m2": 4.24, "asymmetry": 0.38, "Vzz_axis": "at 51° to its shortest bond (to Zn)", "isotope": "139La", "quadrupole_coupling_size_MHz": 21.1, "highest_NQR_line_MHz": 4.46}, "La2": {"Vzz_1e21_V_per_m2": 1.6, "asymmetry": 0.86, "Vzz_axis": "at 40° to its shortest bond (to La)", "isotope": "139La", "quadrupole_coupling_size_MHz": 7.99, "highest_NQR_line_MHz": 1.58}, "Zn": {"Vzz_1e21_V_per_m2": -1.55, "asymmetry": 0.36, "isotope": "67Zn", "quadrupole_coupling_size_MHz": 4.56, "highest_NQR_line_MHz": 1.33}}}, "structure": {"cell": {"a": 3.807, "c": 14.657}, "sites": [["Ca", "1a", 0, 0, 0], ["La", "2g", 0, 0, 0.3759], ["La", "2h", 0.5, 0.5, 0.1982], ["Zn", "1d", 0.5, 0.5, 0.5]], "relaxed_in": "r²SCAN", "starting_structure": "a calculated one from the Alexandria database"}, "ground_state": {"method": "r²SCAN", "program": "dft", "energy_above_hull_meV_per_atom": null, "magnetic_order": "antiferromagnetic"}, "notes_on_the_results": {"notes": ["At Ca and Zn, a coarser mesh of k-points may change the gradient by up to a quarter, or by 0.04 × 10²¹ V/m² where it is small.", "Where the asymmetry is near 1, Vzz's sign and axis say little.", "The remaining notes are on the crystal's structure and ground state.", "In its magnetic order, a distortion strains the crystal by up to 0.4%, which is averaged out in the structure that is given.", "We don't give the energy above the hull, which is in doubt."]}, "run_times": {"this_property": ["r²SCAN single point with electric field gradients (12 atoms, 432 k-points, spin-polarised): 4.7 min on 16 vCPUs (Intel Xeon).", "r²SCAN single point with electric field gradients on a coarser k-mesh as a check (12 atoms, 224 k-points, spin-polarised): 3.7 min on 16 vCPUs (Intel Xeon).", "Together these used 2.2 vCPU-hours."]}}